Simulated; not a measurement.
{"material": "amorphous Si₅₃Mg₄₇ oxynitride with 43% N", "nominal_atomic_percent": {"Mg": 20.8, "N": 23.97, "O": 31.77, "Si": 23.46}, "how_its_cells_were_made": "The learned potential PET-MAD-S 1.6 cooled 6 melts of about 100 atoms (starting temperature 3500 to 4100 K) at 77 to 91 K/ps, with its pressure corrected to DFT's, to 45% of their starting temperature, and then to 300 K in a few ps. VASP, in r²SCAN+rVV10 without spin, then relaxed each glass's atoms and volume at 0 K. Springs kept the hot anions from pairing. So fast a quench leaves more disorder than a real glass has, and the composition may really crystallise or unmix.", "cell": "Number 6 of 6. One cell's values scatter about the glass's.", "atoms_in_the_cell": {"Mg": 21, "N": 24, "O": 33, "Si": 24}, "structure": {"method": "A learned potential's quench, last relaxed in r²SCAN+rVV10 by our DFT code.", "cubic_cell_side_angstrom": 10.561, "positions_angstrom": {"Mg": [[5.42, 2.69, 8.38], [6.93, 5.7, 7.31], [8.87, 4.67, 5.11], [9.76, 8.13, 4.13], [3.43, 0.8, 5.47], [2.46, 2.57, 7.76], [1.19, 5.13, 5.53], [2.92, 6.02, 3.29], [6.53, 8.92, 6.22], [6.08, 2.66, 5.35], [5.31, 9.75, 0.93], [10.53, 8.38, 10.28], [1.64, 0.39, 3.02], [1.74, 0.84, 10.37], [8.38, 3.23, 8.3], [8.07, 0.22, 4.45], [0.22, 8.1, 7.6], [3.95, 7.8, 6.05], [8.26, 0.21, 10.14], [4.88, 6.7, 9.49], [1.34, 3.44, 2.06]], "N": [[2.97, 9.53, 4.97], [2.93, 3.9, 6.23], [5.38, 8.55, 4.46], [4.25, 2.38, 4.32], [8.66, 2.38, 1.13], [6.77, 8.65, 1.91], [6.82, 3.23, 9.84], [5.69, 2.66, 1.92], [9.51, 7.54, 1.53], [9.74, 1.12, 3.72], [4.25, 0.07, 2.63], [8.76, 4.92, 7.17], [8.79, 1.18, 8.49], [0.95, 8.96, 3.29], [3.77, 6.3, 7.63], [6.84, 6.2, 9.35], [3.1, 3.64, 1.22], [3.4, 10.44, 9.41], [1.97, 4.33, 3.74], [5.01, 5.0, 0.3], [1.72, 9.07, 0.57], [0.79, 1.5, 1.51], [0.9, 5.73, 7.59], [9.61, 7.04, 8.97]], "O": [[10.48, 0.91, 6.37], [4.3, 8.22, 10.43], [7.0, 2.34, 7.0], [9.94, 6.11, 3.87], [1.74, 1.76, 4.73], [10.31, 3.39, 5.3], [6.46, 1.15, 4.02], [10.28, 4.68, 1.61], [5.52, 4.28, 7.19], [7.8, 4.94, 0.99], [8.03, 8.75, 10.11], [4.83, 5.09, 2.98], [2.05, 7.92, 8.79], [0.99, 1.66, 8.65], [8.01, 8.81, 4.33], [9.11, 10.24, 1.33], [0.31, 8.52, 5.76], [7.63, 10.45, 6.32], [3.64, 3.29, 9.09], [6.96, 6.55, 3.7], [6.09, 0.48, 8.47], [1.37, 6.62, 2.02], [4.02, 1.29, 7.23], [7.39, 7.76, 7.48], [4.77, 9.2, 7.24], [2.28, 6.99, 5.0], [3.38, 8.05, 2.63], [2.5, 5.57, 9.87], [6.95, 4.24, 4.62], [0.01, 9.78, 8.63], [9.65, 4.27, 9.63], [4.92, 5.85, 5.36], [6.61, 0.67, 0.48]], "Si": [[0.04, 1.85, 5.01], [4.17, 4.97, 6.65], [6.66, 4.87, 10.36], [2.26, 6.28, 8.4], [10.37, 0.72, 8.01], [9.11, 4.01, 0.63], [1.63, 8.52, 4.81], [9.76, 1.21, 1.98], [7.96, 7.44, 8.99], [4.08, 9.25, 3.65], [2.8, 3.24, 4.62], [3.46, 4.31, 10.3], [5.95, 5.39, 4.14], [2.92, 8.9, 9.93], [6.73, 8.17, 3.51], [4.67, 4.01, 1.72], [6.89, 2.24, 0.73], [4.5, 10.52, 8.13], [10.3, 6.24, 2.27], [7.43, 0.88, 7.53], [5.13, 1.49, 3.13], [8.3, 8.67, 1.27], [1.8, 8.25, 2.03], [9.89, 5.5, 8.27]]}}, "density": {"method": "The volume that VASP's r²SCAN+rVV10 gave after the learned potential's quench.", "known_error": "It was 4% from the measured density (root mean square) in 45 oxide glasses and dense films.", "g_per_cm3": 2.89}, "thermal_conductivity": {"method": "Calculated by the harmonic theory of Allen and Feldman, in r²SCAN+rVV10 without spin, by our plane-wave PAW DFT code. That relaxed the cell's atoms again at its volume, to 0.003 eV/Å, and found its force constants by perturbation theory, at 500 eV and Γ. They were interpolated to 4×4×4 wavevectors, with the long-ranged forces of the Born charges. A mode's diffusivity sums its couplings to the others by the heat flux, and we gave that sum's delta function a Gaussian's standard deviation of 1.5 meV, which is four spacings of the lower half of the modes. The modes have Bose–Einstein statistics, and the structure is frozen at every temperature. Anharmonicity, the long free paths of sound waves, any electrons' heat and a film's interfaces are left out.", "known_error": "It usually reads low, and it failed its check on films. For about 55 bulk oxide glasses at room temperature, it gave a median 0.8 of the measured value, and 0.65 to 1.1 for eight in ten. About a quarter of those were measured as diffusivities, which we multiplied by our own heat capacities. For 19 oxide and nitride films the median was 0.8 too, but that range was 0.5 to 1.6, and it predicted the changes between one laboratory's films no better than assuming none. In–Zn and In–Ga–Zn oxides read 0.45 to 0.75, and no oxide of Hf or Zr could be checked. Other temperatures are nearly unchecked, and the cold values can be much lower still, as Si₃N₄'s was at 100 K.", "at_300_k_w_per_m_k": 1.23, "along_x_y_and_z_at_300_k_w_per_m_k": [1.29, 1.18, 1.2], "by_temperature_w_per_m_k": {"100 K": 0.534, "150 K": 0.804, "200 K": 0.995, "250 K": 1.13, "300 K": 1.23, "400 K": 1.35, "500 K": 1.42, "600 K": 1.47}}, "dielectric_response": {"method": "Perturbation theory in r²SCAN+rVV10 by our DFT code, on a shifted 2×2×2 mesh, with the ions' part from the harmonic modes at Γ. One soft mode can dominate that part in a cell.", "known_error": "These weren't themselves checked against measurements. In 356 oxide cells both constants were a median 2% above those of a method in VASP, whose static constant erred by about 25% against measured oxides. That one was 1.6 to 1.8 times too high for five of nine films with much La or Zr, and only 0.4 to 0.6 of the four highest measured constants, those of Nb₂O₅, SrTa₂O₆, LaLuO₃ and a bismuth borate.", "electronic_dielectric_constant": 3.17, "static_dielectric_constant": 8.86, "mean_born_charges_e": {"Mg": 2.03, "N": -2.2, "O": -1.91, "Si": 3.05}}, "run_times": ["r²SCAN+rVV10 relaxation, perturbation theory with a field and Allen–Feldman sums in our DFT code (102 atoms): 394 s on 16 vCPUs (AMD EPYC)."]}